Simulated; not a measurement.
{"formula": "Y4SbAsS2", "space_group": "P2/m", "property": "electric field gradients and quadrupole couplings", "method": {"name": "r²SCAN", "program": "dft", "known_error": "In our tests on 74 crystals, 83 quadrupole couplings of various elements lay typically 10% from the measured ones, and within 25% four times in five, though small ones can be far off."}, "notes": ["The gradients are for atoms at rest. Vzz is the tensor's principal value of largest size. A coupling is the size of eQVzz/h, for the isotope's tabulated quadrupole moment Q (Stone, IAEA, INDC(NDS)-0833, 2021). A site's number counts its element's sites in the structure's order.", "Spin–orbit coupling is left out, which can move the gradients at and beside Sb. In our tests it moved some heavy elements' by next to nothing, and Bi's in Bi₂Se₃ by over half.", "At Y1, Y2, Sb, S1 and S2, a coarser mesh of k-points may change the gradient by up to a quarter, or by 0.04 × 10²¹ V/m² where it is small."], "caution": "Some of these results are doubtful; see the notes after them.", "structure": {"cell": {"a": 7.047, "b": 4.09, "c": 7.121, "beta": 109.55}, "sites": [["Y", "2m", 0.256, 0, 0.7412], ["Y", "2n", 0.2657, 0.5, 0.2667], ["Sb", "1a", 0, 0, 0], ["As", "1f", 0, 0.5, 0.5], ["S", "1e", 0.5, 0.5, 0], ["S", "1g", 0.5, 0, 0.5]], "relaxed_in": "r²SCAN", "starting_structure": "a calculated one from the Alexandria database"}, "values": {"sites": {"Y1": {"Vzz_1e21_V_per_m2": 1.1, "asymmetry": 0.94}, "Y2": {"Vzz_1e21_V_per_m2": 1.27, "asymmetry": 0.05}, "Sb": {"Vzz_1e21_V_per_m2": 2.11, "asymmetry": 0.28, "isotope": "121Sb", "quadrupole_coupling_size_MHz": 27.7, "highest_NQR_line_MHz": 8.18}, "As": {"Vzz_1e21_V_per_m2": 2.01, "asymmetry": 0.04, "Vzz_axis": "at 58° to its shortest bond (to Y)", "isotope": "75As", "quadrupole_coupling_size_MHz": 15.1, "highest_NQR_line_MHz": 7.56}, "S1": {"Vzz_1e21_V_per_m2": -1.92, "asymmetry": 0.37, "isotope": "33S", "quadrupole_coupling_size_MHz": 3.23, "highest_NQR_line_MHz": 1.65}, "S2": {"Vzz_1e21_V_per_m2": -1.43, "asymmetry": 0.21, "isotope": "33S", "quadrupole_coupling_size_MHz": 2.39, "highest_NQR_line_MHz": 1.21}}}, "ground_state": {"method": "r²SCAN", "program": "dft", "energy_above_hull_meV_per_atom": 43, "magnetic_order": "none"}, "notes_on_the_results": {"notes": ["By Löwdin's projections, As's p orbital along the axis of Vzz holds 1.35 electrons, and the two across it 1.36 each on average. These counts move charge from anions to cations, so they compare only between sites with like neighbours, and to about 0.03 electron. In our tests an imbalance of under 0.2 electron followed the gradient poorly.", "Where the asymmetry is near 1, Vzz's sign and axis say little."]}, "run_times": {"this_property": ["r²SCAN single point with electric field gradients, 2 runs (8 atoms): 16 s (960 k-points) and 23 s (1,920 k-points) on 16 vCPUs (AMD EPYC).", "r²SCAN single point (8 atoms, 432 k-points): 14 s on 16 vCPUs (AMD EPYC).", "Together these used 14 vCPU-minutes."]}}